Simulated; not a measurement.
{"formula": "K2LiPaS4", "space_group": "P2/m", "property": "Bader charges", "method": {"name": "r²SCAN+rVV10, with Bader's analysis of the density", "program": "our DFT code", "known_error": "In our tests on over 100 crystals, our DFT code's and VASP's mean charges of an element differed by 0.01 e in the median, and by about 0.3 e at most, in perchlorates, where our DFT code's match a calculation with all the electrons."}, "notes": ["A Bader charge is not an oxidation state: in a salt it's usually smaller, and in an alloy it also counts how the atoms share the space.", "Our own script averages the atoms' charges, and gives any maximum of the density on a bond between two like atoms of a non-metal or metalloid to those atoms.", "The values leave out spin–orbit coupling.", "The remaining notes are on the crystal's structure and ground state.", "Few compounds of Pa have been made, so a missing competing phase is likelier than usual.", "The gap in r²SCAN+rVV10 is typically 20 to 30% too narrow, by our tests.", "With spin–orbit coupling a gap in r²SCAN+rVV10 is usually too narrow, so it needn't be nearer the real one than the gap without."], "structure": {"cell": {"a": 6.676, "b": 4.108, "c": 7.555, "beta": 107.44}, "sites": [["K", "1a", 0, 0, 0], ["K", "1e", 0.5, 0.5, 0], ["Li", "1f", 0, 0.5, 0.5], ["Pa", "1g", 0.5, 0, 0.5], ["S", "2m", 0.2544, 0, 0.7013], ["S", "2n", 0.2708, 0.5, 0.3021]], "relaxed_in": "r²SCAN+rVV10", "starting_structure": "a calculated one from the Alexandria database"}, "values": {"mean_charges_e": {"K": 0.8, "Li": 0.91, "Pa": 2.35, "S": -1.21}, "mean_basin_volumes_Å3": {"K": 20.7, "Li": 4.0, "Pa": 18.9, "S": 33.3}}, "ground_state": {"method": "r²SCAN+rVV10", "program": "our DFT code", "energy_above_hull_meV_per_atom": 29, "magnetic_order": "none"}, "run_times": {"this_property": ["Our DFT code, r²SCAN+rVV10 single point with Bader charges (8 atoms, 200 k-points): 44 s on 4 vCPUs (Intel Xeon)."]}}